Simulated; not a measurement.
{"formula": "Ag3NpCl7", "space_group": "Cm", "property": "altermagnetism and spin splitting", "method": {"name": "r²SCAN+U (U = 1 eV on Np)", "program": "dft", "known_error": "Its classing of a given order agreed with a second analysis for all 137 antiferromagnets in our tests, so it is as sure as the calculated order and structure."}, "notes": ["These values belong to the calculated collinear order, which may well not be the real one, and another order would have others.", "The values leave out spin–orbit coupling.", "The remaining notes are on the crystal's structure and ground state.", "The moments on neptunium are the spins alone, without the orbital moment, which opposes the spin and is usually as large or larger. The real moments on neptunium, and their order, may be quite different, or they may vanish.", "r²SCAN+U can choose the wrong magnetic order, or give one to a crystal that really has none."], "caution": "The crystal's structure or ground state is in some doubt; see the notes after the results.", "values": {"is_altermagnet": false, "largest_spin_moment_within_a_sphere_μB": 2.9}, "structure": {"cell": {"a": 12.519, "b": 7.622, "c": 9.079, "beta": 132.99}, "sites": [["Ag", "2a", 0, 0, 0], ["Ag", "4b", 0.0251, 0.2712, 0.6031], ["Np", "2a", 0.5193, 0, 0.1033], ["Cl", "2a", 0.4538, 0, 0.7616], ["Cl", "2a", 0.571, 0, 0.4464], ["Cl", "2a", 0.9712, 0, 0.6938], ["Cl", "4b", 0.2101, 0.2502, 0.2424], ["Cl", "4b", 0.3248, 0.2496, 0.9587]], "relaxed_in": "r²SCAN+U (U = 1 eV on Np)", "starting_structure": "a calculated one from the Alexandria database"}, "ground_state": {"method": "r²SCAN+U", "program": "dft", "energy_above_hull_meV_per_atom": 46, "magnetic_order": "antiferromagnetic", "kind_of_order_is_decided_in_this_method": false}, "notes_on_the_results": {"notes": ["In the calculated order, spins are parallel out to 7.62 Å, and opposed in all of the Np–Np pairs at 7.66 Å and in all at 9.08 Å. The real crystal's pattern can be another.", "It isn't an altermagnet, since a translation takes one spin's atoms to the other's, which makes the two spins' bands the same at every k-point. None of the orders that were searched is one.", "The remaining notes are on the crystal's structure and ground state.", "The crystal's relaxation moved far from the starting structure.", "The magnetic order is undecided, since the lowest states are too close to rank with confidence. The spins lie 7.3 Å or more apart and hardly couple, so they would be paramagnetic at all but the lowest temperatures.", "The gap depends on the order: in r²SCAN+U and on the same k-points, another state, with a net moment of 3.0 μB per formula unit, has a gap that is 0.09 eV narrower."]}}